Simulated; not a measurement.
{"material": "amorphous SiO₂/largely crystalline HfO₂ with an oxide layer of Ta, at 10.9×10¹⁴ cations/cm²", "family": "thinner and thicker dipole layers between amorphous silica and largely crystalline hafnia", "design": {"dopant": "Ta", "codopant": null, "share": 50, "cations": 12}, "added_cations_1e14_per_cm2": {"Ta": 10.88}, "method": "Learned potentials made this structure. NEP89 quenched the two films, and PET-MAD relaxed them, and then, with every mass set to 25 u, melted the middle of the stack at 5000 K, held it at 3200 K for 4.5 ps, cooled it to 1400 K in 9 ps and then to 100 K, and relaxed it. r²SCAN at 500 eV (PAW, Γ point, dipole correction) then relaxed it for up to 12 steps, towards 0.12 eV/Å. Atoms tagged 0 stayed where the potentials put them, and those tagged 2 moved as one body. The undoped stacks' and crystalline oxides' values were calculated beforehand in the DFT code, with the same PAW files. A threshold shift is the vacuum step of a blank, which is the same stack with a layer of HfO₂, less this stack's. The blank's layer has as many cations as this one. What HSE06 adds to the blank is taken from a blank with eight. No cell was tested for whether bonds still join the silica to the hafnia.", "check_against_measurements": "At this dose the method failed its check. With La, Al and Y, mean shifts from the blank were 0.37 V off, where predicting no shift gives 0.29, though the three came out in the measured order. From the stack with no layer, which wasn't the check's zero, they were 0.20 V off. The measured values were interpolated or scaled from other doses, and the other elements and quantities are unchecked at this one. Measured with Ta alone, in other stacks: about +0.1 V from a cap of unknown dose (Sato et al., VLSI Symposium 2008).", "limits": "There is no silicon channel, gate metal or fixed charge, and the layer was put at the interface by hand. The potentials have no explicit long-range electrostatics. PET-MAD's energies favour large dipoles more than r²SCAN's do, so it probably exaggerates differences between layers. The slab's free faces can set its gap. The melt's height is fixed by an assumed volume for each oxide, which the added thickness mostly repeats.", "note": "This is one small glass. Its step scatters from glass to glass by 0.6 to 1.2 V, depending on the layer, so only the mean of many is a prediction. A state's shares are as the DFT code divides it among the atoms, and another division would give other shares.", "zero_of_the_shifts": "The blank only adds HfO₂ to HfO₂, which should shift nothing, yet its vacuum step lies 0.41 ± 0.05 V from that of the stack with no layer, for an unknown cause. So the zero of these shifts is unsure by about that much, and those from the blank were mostly more negative than the measured ones. This layer's mean shift is negative from the blank and positive from the stack with no layer, so the calculation doesn't show which way it moves a threshold.", "threshold_shift_of_all_cells_V": {"mean": -0.365, "standard_error": 0.061, "cells": 128, "mean_from_the_stack_with_no_layer": 0.045}, "r2SCAN": {"vacuum_step_hafnia_less_silica_eV": -0.028, "slab_gap_eV": 2.651, "highest_filled_state_shares": {"Si": 0.0, "O": 0.95, "Hf": 0.05, "Ta": 0.0}, "lowest_empty_state_shares": {"Si": 0.01, "O": 0.32, "Hf": 0.02, "Ta": 0.66}, "threshold_shift_V": -1.477, "largest_force_left_eV_per_angstrom": 0.09, "dopants": {"Ta": {"effective_coordination_number": 4.88, "oxygen_bond_angstrom": 1.93, "share_of_its_oxygens_on_Si": 0.23, "share_of_its_oxygens_on_Hf": 0.6}}, "Si_O_Si_bridges": 42, "oxygens_on_one_Si": 12, "O_O_bonds": 0}, "structure_from_the_learned_potentials": {"cell_angstrom": [10.5, 10.5, 32.0], "elements": "Si O Si O O O O O O Si O O Si O O O Si O O O Si O O O Si O O O O O Si O Si Si Si Si Si Si O O O O O Si Si O O O Si O O Si O Si Si O O Si O Si O O O O Si O O O O O Si O O Hf O O O O O O O O Hf Hf O Hf O O Hf O O O O O O O O O Hf Hf Hf Hf Hf Hf Hf O Hf O O O O O Hf Hf Hf Hf O O O Hf O O O Hf O O O Hf O O O O O Hf Hf O O O O Hf O Hf O O Ta Ta O O O Ta Ta O O O O O O O O O O O Ta Ta O O O O O O O O Ta O Ta Ta O Ta O O Ta O Ta O O O", "tags": "001010011000010001111111000001010000111000110110110101100110010001101110211221221112112121212112221212111221111211212211222211222212122112121221111111111111111111111111111111111111111111", "positions_angstrom": [[4.132, 8.754, 6.196], [2.688, 8.373, 5.495], [9.245, 0.117, 12.488], [7.721, 10.191, 6.558], [8.541, 9.704, 11.355], [3.812, 10.216, 6.804], [1.936, 1.716, 6.315], [0.612, 3.164, 12.827], [2.556, 2.949, 15.697], [5.612, 3.394, 6.908], [0.353, 2.418, 8.405], [10.269, 0.332, 6.911], [8.254, 7.881, 8.732], [6.846, 3.479, 10.685], [8.756, 3.938, 8.167], [3.432, 5.638, 8.615], [9.342, 2.672, 8.998], [2.264, 1.958, 11.062], [3.632, 7.714, 10.102], [3.602, 4.508, 13.69], [3.514, 8.63, 11.433], [4.455, 4.164, 11.061], [9.323, 2.82, 10.596], [1.337, 6.498, 10.257], [0.407, 1.832, 6.866], [3.043, 1.366, 8.584], [9.001, 9.326, 8.715], [4.945, 4.82, 6.485], [0.233, 7.231, 5.816], [1.035, 5.752, 12.735], [9.237, 6.753, 6.255], [2.134, 1.195, 13.645], [8.638, 3.799, 6.54], [2.546, 6.866, 9.24], [3.883, 5.871, 7.06], [1.753, 7.31, 6.342], [0.994, 7.036, 11.755], [4.798, 4.531, 12.617], [4.847, 1.721, 10.355], [9.83, 2.774, 6.039], [2.514, 5.866, 6.164], [5.71, 3.415, 8.513], [0.612, 7.454, 15.684], [10.498, 4.61, 13.182], [7.04, 8.724, 6.338], [9.01, 4.682, 12.466], [10.154, 1.348, 21.832], [8.46, 1.379, 8.52], [5.37, 3.218, 10.074], [0.161, 0.7, 11.976], [4.424, 7.41, 7.084], [8.484, 8.101, 11.574], [5.634, 8.903, 5.534], [5.89, 7.424, 13.171], [1.322, 1.76, 12.368], [9.16, 6.843, 7.878], [8.917, 5.226, 5.827], [3.344, 1.121, 10.181], [7.976, 7.378, 10.216], [3.354, 1.25, 7.016], [6.888, 8.104, 7.86], [9.991, 7.595, 11.878], [7.098, 3.296, 6.243], [4.581, 2.198, 6.504], [8.854, 0.055, 7.67], [10.055, 4.861, 14.699], [5.995, 3.407, 13.136], [1.863, 7.658, 7.962], [7.396, 7.762, 12.697], [4.76, 8.423, 12.479], [6.151, 2.93, 14.744], [8.114, 7.74, 5.592], [9.237, 1.544, 26.451], [0.476, 0.202, 18.759], [8.156, 4.921, 22.799], [6.428, 1.542, 26.501], [9.238, 5.046, 26.449], [7.943, 8.504, 22.898], [1.498, 3.293, 24.69], [3.994, 8.543, 26.452], [3.467, 5.678, 20.349], [5.649, 5.835, 22.128], [9.652, 9.041, 15.615], [0.032, 10.291, 26.078], [1.17, 9.746, 15.294], [4.706, 3.958, 21.605], [3.988, 1.549, 26.447], [1.717, 0.679, 17.351], [7.866, 1.544, 24.978], [1.726, 10.494, 20.483], [4.029, 6.792, 24.492], [7.982, 9.745, 20.457], [9.244, 8.545, 26.452], [5.385, 7.508, 19.929], [4.323, 2.095, 17.623], [3.985, 5.046, 26.453], [6.427, 5.042, 26.502], [4.023, 3.3, 24.492], [3.82, 6.936, 18.764], [5.282, 6.793, 26.078], [6.076, 9.42, 19.885], [2.617, 5.044, 24.976], [9.09, 3.116, 22.344], [7.483, 6.678, 22.217], [4.199, 7.304, 21.893], [6.748, 3.294, 24.689], [0.035, 6.793, 26.074], [7.764, 2.997, 14.888], [5.422, 8.868, 22.114], [2.898, 3.285, 20.958], [7.934, 1.505, 22.857], [9.274, 3.292, 24.495], [5.572, 3.776, 17.918], [1.582, 1.813, 21.422], [7.865, 5.044, 24.978], [4.709, 0.445, 22.484], [9.277, 10.292, 24.494], [1.179, 5.044, 26.499], [3.948, 5.093, 17.48], [8.888, 10.237, 22.302], [1.178, 1.542, 26.505], [6.434, 8.545, 26.504], [6.752, 10.292, 24.686], [5.278, 3.294, 26.076], [5.381, 2.275, 22.33], [0.561, 3.727, 22.034], [6.753, 6.795, 24.691], [5.285, 10.292, 26.076], [1.502, 10.294, 24.69], [4.028, 10.29, 24.495], [6.746, 5.421, 17.264], [9.278, 6.795, 24.492], [9.515, 4.046, 17.223], [2.621, 8.544, 24.978], [2.614, 1.544, 24.979], [2.851, 1.186, 22.804], [2.96, 5.247, 22.729], [1.504, 6.795, 24.684], [0.866, 2.146, 19.492], [0.028, 3.292, 26.078], [4.843, 0.28, 20.532], [7.87, 8.544, 24.979], [1.185, 8.542, 26.501], [2.731, 8.504, 22.788], [3.273, 4.741, 15.661], [1.75, 5.05, 21.221], [6.95, 2.378, 17.338], [2.118, 8.149, 12.174], [3.174, 6.74, 15.226], [8.077, 3.135, 11.991], [10.276, 5.77, 16.341], [8.808, 3.512, 20.326], [7.436, 8.162, 18.113], [0.966, 6.754, 21.366], [3.391, 10.138, 10.839], [5.641, 1.414, 15.058], [4.993, 7.627, 17.245], [5.864, 10.21, 17.991], [5.556, 5.941, 12.618], [2.354, 7.981, 17.708], [9.489, 1.596, 18.123], [5.589, 3.903, 19.839], [10.062, 3.45, 18.983], [2.452, 8.331, 15.938], [1.511, 5.166, 16.477], [8.393, 6.907, 20.49], [0.833, 4.73, 19.466], [5.988, 7.417, 14.789], [9.867, 9.357, 17.615], [9.368, 9.71, 13.783], [8.248, 1.415, 12.69], [0.099, 9.26, 22.486], [1.612, 1.268, 15.525], [0.055, 8.864, 19.855], [8.562, 1.921, 16.415], [1.428, 8.67, 21.349], [10.389, 1.842, 15.467], [6.683, 7.117, 16.608], [3.02, 8.13, 20.279], [8.262, 0.191, 15.991], [4.979, 0.668, 16.719], [3.676, 9.974, 15.979], [9.085, 7.926, 19.057], [5.226, 3.942, 15.63], [8.594, 7.262, 15.841], [9.862, 6.551, 18.114]]}, "structure_after_r2SCAN": {"cell_angstrom": [10.5, 10.5, 32.0], "elements": "Si O Si O O O O O O Si O O Si O O O Si O O O Si O O O Si O O O O O Si O Si Si Si Si Si Si O O O O O Si Si O O O Si O O Si O Si Si O O Si O Si O O O O Si O O O O O Si O O Hf O O O O O O O O Hf Hf O Hf O O Hf O O O O O O O O O Hf Hf Hf Hf Hf Hf Hf O Hf O O O O O Hf Hf Hf Hf O O O Hf O O O Hf O O O Hf O O O O O Hf Hf O O O O Hf O Hf O O Ta Ta O O O Ta Ta O O O O O O O O O O O Ta Ta O O O O O O O O Ta O Ta Ta O Ta O O Ta O Ta O O O", "tags": "001010011000010001111111000001010000111000110110110101100110010001101110211221221112112121212112221212111221111211212211222211222212122112121221111111111111111111111111111111111111111111", "positions_angstrom": [[4.132, 8.754, 6.196], [2.688, 8.373, 5.495], [9.388, 0.21, 12.481], [7.721, 10.191, 6.558], [8.74, 9.815, 11.3], [3.812, 10.216, 6.804], [1.936, 1.716, 6.315], [0.698, 3.277, 12.838], [2.883, 3.132, 15.685], [5.612, 3.394, 6.908], [0.353, 2.418, 8.405], [10.269, 0.332, 6.911], [8.254, 7.881, 8.732], [6.949, 3.421, 10.66], [8.756, 3.938, 8.167], [3.432, 5.638, 8.615], [9.342, 2.672, 8.998], [2.336, 2.069, 11.029], [3.639, 7.739, 10.083], [3.811, 4.704, 13.666], [3.554, 8.678, 11.408], [4.597, 4.233, 11.061], [9.394, 2.848, 10.591], [1.346, 6.528, 10.259], [0.407, 1.832, 6.866], [3.043, 1.366, 8.584], [9.001, 9.326, 8.715], [4.945, 4.82, 6.485], [0.233, 7.231, 5.816], [1.151, 5.835, 12.734], [9.237, 6.753, 6.255], [2.346, 1.391, 13.608], [8.638, 3.799, 6.54], [2.546, 6.866, 9.24], [3.883, 5.871, 7.06], [1.753, 7.31, 6.342], [1.044, 7.103, 11.752], [4.988, 4.669, 12.583], [4.89, 1.752, 10.355], [9.83, 2.774, 6.039], [2.514, 5.866, 6.164], [5.71, 3.415, 8.513], [0.882, 7.673, 15.651], [10.579, 4.726, 13.183], [7.04, 8.724, 6.338], [9.122, 4.769, 12.413], [10.615, 1.596, 21.74], [8.46, 1.379, 8.52], [5.455, 3.232, 10.087], [0.312, 0.8, 12.022], [4.424, 7.41, 7.084], [8.574, 8.224, 11.547], [5.634, 8.903, 5.534], [5.994, 7.545, 13.138], [1.446, 1.897, 12.373], [9.16, 6.843, 7.878], [8.917, 5.226, 5.827], [3.383, 1.172, 10.177], [8.02, 7.437, 10.236], [3.354, 1.25, 7.016], [6.888, 8.104, 7.86], [10.038, 7.636, 11.881], [7.098, 3.296, 6.243], [4.581, 2.198, 6.504], [8.854, 0.055, 7.67], [10.146, 5.08, 14.68], [6.19, 3.563, 13.115], [1.863, 7.658, 7.962], [7.449, 8.026, 12.655], [4.789, 8.48, 12.47], [6.404, 3.135, 14.74], [8.114, 7.74, 5.592], [9.78, 1.784, 26.382], [0.787, 0.437, 18.758], [8.636, 5.178, 22.738], [6.971, 1.781, 26.432], [9.781, 5.286, 26.38], [8.468, 8.758, 22.831], [2.041, 3.533, 24.62], [4.536, 8.782, 26.383], [3.876, 5.938, 20.284], [6.087, 6.036, 22.05], [9.924, 9.271, 15.62], [0.575, 10.531, 26.009], [1.396, 9.97, 15.25], [5.127, 4.164, 21.618], [4.531, 1.789, 26.378], [1.995, 0.868, 17.325], [8.408, 1.783, 24.909], [2.144, 10.737, 20.39], [4.572, 7.032, 24.423], [8.487, 9.929, 20.312], [9.787, 8.784, 26.382], [5.763, 7.698, 19.801], [4.603, 2.322, 17.65], [4.528, 5.286, 26.384], [6.97, 5.282, 26.433], [4.566, 3.54, 24.423], [4.154, 7.19, 18.677], [5.825, 7.033, 26.009], [6.529, 9.579, 19.786], [3.16, 5.284, 24.907], [9.566, 3.372, 22.297], [7.891, 6.929, 22.224], [4.66, 7.51, 21.765], [7.291, 3.533, 24.619], [0.578, 7.033, 26.004], [8.022, 3.198, 14.804], [5.982, 9.006, 21.978], [3.342, 3.525, 20.875], [8.421, 1.743, 22.789], [9.817, 3.532, 24.425], [5.832, 3.998, 17.913], [2.045, 2.044, 21.338], [8.408, 5.283, 24.908], [5.187, 0.642, 22.397], [9.82, 10.531, 24.425], [1.721, 5.284, 26.43], [4.213, 5.325, 17.442], [9.369, 10.482, 22.245], [1.721, 1.782, 26.436], [6.977, 8.784, 26.434], [7.294, 10.532, 24.617], [5.82, 3.533, 26.007], [5.848, 2.462, 22.253], [1.034, 3.962, 21.995], [7.296, 7.034, 24.622], [5.828, 10.531, 26.007], [2.044, 10.533, 24.62], [4.571, 10.53, 24.426], [7.004, 5.654, 17.238], [9.821, 7.034, 24.422], [9.81, 4.277, 17.203], [3.163, 8.784, 24.909], [3.157, 1.784, 24.91], [3.336, 1.409, 22.704], [3.459, 5.446, 22.66], [2.047, 7.035, 24.615], [1.265, 2.392, 19.419], [0.571, 3.532, 26.009], [5.315, 0.449, 20.458], [8.413, 8.783, 24.91], [1.728, 8.782, 26.432], [3.253, 8.767, 22.688], [3.526, 4.97, 15.633], [2.199, 5.284, 21.163], [7.221, 2.638, 17.268], [2.152, 8.232, 12.143], [3.414, 6.959, 15.184], [8.171, 3.204, 12.021], [10.502, 6.013, 16.296], [9.244, 3.774, 20.295], [7.765, 8.367, 18.078], [1.455, 6.998, 21.371], [3.424, 10.186, 10.822], [5.887, 1.624, 15.043], [5.29, 7.918, 17.164], [6.186, 10.43, 17.911], [5.754, 6.071, 12.508], [2.637, 8.214, 17.649], [9.8, 1.862, 18.116], [5.958, 4.127, 19.814], [10.475, 3.717, 18.946], [2.705, 8.565, 15.886], [1.739, 5.343, 16.348], [8.755, 7.154, 20.472], [1.255, 5.004, 19.417], [6.181, 7.476, 14.744], [10.139, 9.621, 17.613], [9.503, 9.797, 13.77], [8.368, 1.482, 12.692], [0.596, 9.552, 22.412], [1.907, 1.488, 15.511], [0.534, 9.007, 19.764], [8.875, 2.2, 16.422], [1.897, 8.916, 21.284], [10.706, 2.127, 15.464], [6.965, 7.332, 16.562], [3.454, 8.407, 20.173], [8.601, 0.477, 15.974], [5.232, 0.9, 16.71], [3.907, 10.237, 15.92], [9.434, 8.196, 19.058], [5.494, 4.172, 15.598], [8.863, 7.486, 15.801], [10.155, 6.793, 18.06]]}, "run_times": ["melt and quench of 2 cells with the learned potential PET-MAD, 64 runs (186 atoms): 2,757 to 5,511 s each on 4 vCPUs (AMD EPYC, Intel Xeon).", "r²SCAN relaxation, 128 runs (186 atoms): 140 to 1,916 s each on 16 vCPUs (AMD EPYC, Intel Xeon).", "HSE06 single point, 4 runs (186 atoms): 699 to 1,373 s each on 16 vCPUs (AMD EPYC, Intel Xeon)."]}